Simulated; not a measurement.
{"material": "rutile TiO₂ with 1 Be for Ti and 2 F for O in 8 formula units, in the lowest arrangement found, stress-free", "wanted": "its permittivity, soft modes and gap, as a capacitor's dielectric", "series": ["rutile TiO₂ with 1 Be for Ti in 8 formula units, made neutral, in the lowest arrangement found, stress-free: what makes it neutral changes", "rutile TiO₂ with 1 M for Ti and 2 F for O in 8 formula units, in the lowest arrangement found, stress-free: M changes", "rutile TiO₂ with n times 1 Be for Ti and 2 F for O, in the lowest arrangement found, stress-free: the share changes"], "method": "Plane-wave PAW DFT in VASP 6.6.1 (a patched build, r10), at 0 K and without spin, in a neutral periodic cell, Ti₇BeO₁₄F₂. It has a cutoff of 600 eV, mostly the GW potentials, a correction for Pulay stress, and 16 k-points, moved a quarter of a step off Γ. The learned potential PET-MAD relaxed all 29 distinct arrangements of the added and missing atoms. It then searched for distortions from 203 shaken starts, and PBEsol relaxed its lowest 6 minima and went on from the lowest. The arrangements had two searches, of which the second and longer favoured symmetric ones, and replaced the first only if PBEsol put it 3 meV per formula unit lower. Each functional relaxed the atoms and the lattice itself, and went on downhill wherever a vibration at Γ was unstable, alone or with a strain, whose stiffness was taken from the learned potential. So only distortions with this cell's period were tried. Force constants are by central differences: along all 69 directions in PBEsol, and along the soft and polar ones (13 in r²SCAN+rVV10 and 12 in the LDA) in the others, with PBEsol's between the rest. Optical permittivities and Born charges are by perturbation theory, which VASP doesn't have for meta-GGAs. So each permittivity that is labelled r²SCAN+rVV10 has that functional's structure and forces, but PBEsol's optical part and Born charges on that structure. For fields of 1 MV/cm, the atoms are relaxed at fixed strain under the field's forces on their zero-field Born charges, with the symmetry that the field leaves. Gaps are on a finer mesh through Γ. A hybrid's is for the r²SCAN+rVV10 structure, as PBEsol's gap there plus the hybrid's change from it on a coarse mesh. The dielectric-dependent hybrid is PBE0 with its share of exact exchange set to 1 over PBEsol's mean optical permittivity there.", "definitions": "Permittivities are relative and at fixed strain, for one domain with classical ions at 0 K, and have no part from moving walls, hopping defects or carriers. a, b and c are the conventional axes of the ideal rutile structure, as this cell deforms them. Where it shears them, values along a, b and c are along the three perpendicular directions that lie nearest to them. A mean is a third of the trace. A numerical range is for every force constant being 0.1 eV/Å² stiffer or softer, and a permittivity is given as over a value where a direction that carries a dipole is too flat to resolve. The permittivity between two fields is the change in electric displacement over the change in field, each applied to the relaxed cell. An axis's soft mode is the lowest transverse vibration that gives at least a tenth of the ions' permittivity along it, or else the one that gives most. Where several give about a tenth, a slight change in the forces can change which that is. A negative frequency is an imaginary one. A polar distortion is one that allows a polarisation which the ions on their ideal sites wouldn't, and may be only a dopant's off-centring. Shifts are from the nearest ideal sites, less the anions' mean shift. Their polarisation has no part from the electrons, and includes that of the atoms that move around a dopant or vacancy, which isn't ferroelectricity. Space groups hold within 0.012 Å, and coordinations are Hoppe's effective ones. A cell's framework is the bonds of the cations on Ti's sites, up to 1.3 times each one's mean length. The cell counts as its phase while it keeps most of the ideal framework's bonds, gains few others, and keeps roughly its shape, so it may be tilted, distorted, or rebuilt around a dopant.", "known_errors": ["Against measurements, where the first method is judged by marks that were set beforehand. In these checks alone, a cell with any polar distortion counts as having a 1/ε of 0, since none of the measured crystals is ferroelectric.", "1/ε of rutile, anatase, SnO₂ and GeO₂ at room temperature, in r²SCAN+rVV10, PBEsol and the LDA: 7 values are off by a mean 27%, 31% and 21%, or with signs −23%, −31% and −19% (mark 20%). That misses.", "1/ε of rutile, titanates and BaZrO₃ under 50 K, in r²SCAN+rVV10, PBEsol and the LDA: 6 values are off by a mean 32%, 49% and 31%, or with signs −27%, −49% and −2.7% (mark 20%). That misses.", "1/ε between undoped oxides or their axes, in r²SCAN+rVV10, PBEsol and the LDA: 20 changes are off by 23%, 24% and 26% of their mean size (mark 50%); the sign is right in 20, 20 and 20 of 20 (mark 80%). That passes. Scored again afterwards, with each polar cell's own permittivity: 20 changes are off by 24%, 26% and 26% of their mean size; the sign is right in 20, 19 and 20 of 20.", "1/ε with doping or alloying, in rutile, perovskites and MgO, where Al in rutile has only a sign, in r²SCAN+rVV10, PBEsol and the LDA: 7 changes are off by 132%, 122% and 136% of their mean size (mark 50%); the sign is right in 8, 5 and 7 of 10 (mark 80%). That misses. Scored again afterwards, with each polar cell's own permittivity: 7 changes are off by 62%, 72% and 63% of their mean size; the sign is right in 8, 6 and 7 of 10.", "SrTiO₃'s permittivity between ±1 MV/cm at room temperature, from a fit that is probably extrapolated, and which of two directions in rutile a field lowers more, in r²SCAN+rVV10, PBEsol and the LDA: 1 value is off by 39%, 54% and 17%, or with signs 39%, 54% and 17% (mark 30%); the sign is right in 1, 1 and 1 of 1 (mark 100%). That misses.", "Undoped oxides' soft modes at room temperature, in r²SCAN+rVV10, PBEsol and the LDA: 11 values are off by a mean 17%, 27% and 15%, or with signs −14%, −27% and −9% (mark 15%). That misses.", "Undoped oxides' lattice constants at room temperature, in r²SCAN+rVV10, PBEsol and the LDA: 12 values are off by a mean 0.2%, 0.3% and 1.2%, or with signs −0.2%, −0.3% and −1.2% (mark 0.5%). That passes.", "Undoped oxides' optical permittivity, which for the first method is PBEsol's on its structure, in r²SCAN+rVV10, PBEsol and the LDA: 7 values are off by a mean 15%, 16% and 15%, or with signs 15%, 16% and 15% (mark 10%). That misses.", "Undoped oxides' gaps, mostly optical ones, in HSE06, the dielectric-dependent hybrid, r²SCAN+rVV10, PBEsol and the LDA: 18 values are off by a mean 8%, 6%, 29%, 42% and 40%, or with signs −2.6%, 3.0%, −29%, −42% and −40% (mark 10%); 11 changes are off by 38%, 20%, 38%, 48% and 43% of their mean size (mark 50%); the sign is right in 10, 11, 10, 9 and 10 of 11 (mark 80%). That passes.", "Undoped rutile TiO₂ is much too soft here. Its permittivity in r²SCAN+rVV10 is about 270 along a and 440 along c, against a measured 90 and 167 at room temperature, and 115 and 251 at 4 K (Samara and Peercy). So it probably turns polar too readily with strain or dopants. In PBEsol even the stress-free crystal distorts, by its vibration at (½, ½, ¼), which the real one doesn't.", "A ferroelectric cell's permittivity is that of one frozen domain. So a dopant or strain that makes it more polar can lower it here, and yet raise it at room temperature, by bringing the Curie point nearer. No such permittivity has a check against measurements.", "A finer k-mesh moved a soft mode's force constant by up to 0.1 eV/Å² in rutile, anatase and SrTiO₃, which is about 3% of a permittivity of 100, and 30% of one of 1,000. Equivalent axes can differ by as much. Four cases were repeated whole on finer meshes, which moved their gaps by under 1%.", "In the first 63 repeats in Quantum ESPRESSO, with other potentials, PBEsol's 1/ε differed by a median 3%. Soft crystals differed more: KTaO₃'s permittivity was about 330 here and 2,500 there, and BaO's 109 and 75.", "A doped cell is one arrangement, and not an average over them. So the arrangement, and the cell's shape, can decide the sign of a change, and of a trend with the share.", "The learned potential slightly favours polar forms. Of the first 135 cells that were searched again from another seed, two ended lower, by 1 and 4 meV per formula unit. "], "doubts": ["Some of these results are doubtful; see the notes after them."], "static_permittivity_along_a_b_c": {"r²SCAN+rVV10": [66.4, 82.1, 88.3], "PBEsol": [64.5, 78.4, 99.6], "LDA": [67.8, 79.9, 84.3]}, "mean_static_permittivity": {"r²SCAN+rVV10": 79.0, "PBEsol": 80.8, "LDA": 77.3}, "principal_static_permittivities": {"r²SCAN+rVV10": [63.7, 84.8, 88.3], "PBEsol": [63.9, 79.0, 99.6], "LDA": [63.2, 84.3, 84.5]}, "optical_permittivity_along_a_b_c": {"PBEsol on the r²SCAN+rVV10 structure": [5.93, 6.02, 7.24], "PBEsol": [5.84, 5.92, 7.18], "LDA": [6.0, 6.09, 7.3]}, "along c (the most polarisable axis in PBEsol)": {"static_permittivity's_numerical_range": {"r²SCAN+rVV10": [85.7, 91.2], "PBEsol": [96.0, 104], "LDA": [82.0, 86.8]}, "permittivity_between_fields_of_±1_MV_per_cm": {"r²SCAN+rVV10": 87.8, "PBEsol": 98.8, "LDA": 83.1}, "polarisation_gained_in_each_field_uC_per_cm2": {"r²SCAN+rVV10": [7.69, 7.69], "PBEsol": [8.66, 8.66], "LDA": [7.27, 7.27]}, "energy_stored_in_each_field_J_per_cm3": {"r²SCAN+rVV10": [3.81, 3.81], "PBEsol": [4.29, 4.29], "LDA": [3.59, 3.59]}}, "soft_mode_along_a_b_c_per_cm": {"r²SCAN+rVV10": [126, 87, 97], "PBEsol": [172, 83, 92], "LDA": [113, 89, 96]}, "its_share_of_the_ions'_permittivity": {"r²SCAN+rVV10": [0.17, 0.18, 0.17], "PBEsol": [0.53, 0.16, 0.21], "LDA": [0.11, 0.13, 0.12]}, "the_cell's_lowest_and_highest_optical_vibration_per_cm": {"PBEsol": [72, 919]}, "gap_eV": {"r²SCAN+rVV10": 2.58, "PBEsol": 2.26, "LDA": 2.19, "HSE06": 3.8, "dielectric-dependent hybrid": 3.66}, "dielectric-dependent_hybrid's_share_of_exact_exchange": 0.156, "space_group": {"r²SCAN+rVV10": "Cm, with a polar distortion", "PBEsol": "Cm, with a polar distortion", "LDA": "Cm, with a polar distortion"}, "a_b_c_A": {"r²SCAN+rVV10": [4.628, 4.585, 2.928], "PBEsol": [4.643, 4.595, 2.922], "LDA": [4.587, 4.548, 2.901]}, "angles_deg": {"r²SCAN+rVV10": [90.0, 90.0, 90.6], "PBEsol": [90.0, 90.0, 90.5], "LDA": [90.0, 90.0, 90.5]}, "volume_per_formula_unit_A3": {"r²SCAN+rVV10": 31.07, "PBEsol": 31.16, "LDA": 30.26}, "mean_polar_shift_of_Ti_along_a_b_c_A": {"r²SCAN+rVV10": [0.0, 0.039, 0.0], "PBEsol": [0.006, 0.053, 0.0], "LDA": [-0.001, 0.031, 0.0]}, "polarisation_of_the_ions'_shifts_by_formal_charges_uC_per_cm2": {"r²SCAN+rVV10": 14.0, "PBEsol": 15.2, "LDA": 13.3}, "what_explains_them_in_r²SCAN+rVV10": {"by_element": {"Ti": {"mean_bond_A": 1.943, "shortest_bond_A": 1.819, "coordination": 5.8, "largest_shift_A": 0.12, "mean_PBEsol_born_charge_along_a_b_c_e": [5.58, 5.66, 6.98]}, "Be": {"mean_bond_A": 1.567, "shortest_bond_A": 1.539, "coordination": 3.0, "largest_shift_A": 0.95, "mean_PBEsol_born_charge_along_a_b_c_e": [1.75, 2.41, 2.77]}, "O": {"largest_shift_A": 0.08, "mean_PBEsol_born_charge_along_a_b_c_e": [-2.64, -2.73, -3.48]}, "F": {"largest_shift_A": 0.14, "mean_PBEsol_born_charge_along_a_b_c_e": [-1.94, -1.88, -1.45]}}, "framework's_bonds": {"ideal": 48, "lost": 3, "new": 0}, "valence_edge": {"over_the_mean_potential_at_the_oxygen_cores_eV": 122.57, "elements'_shares": {"O": 0.94}}, "conduction_edge": {"over_the_mean_potential_at_the_oxygen_cores_eV": 125.15, "elements'_shares": {"Ti": 0.94, "O": 0.05}}}, "changes": {"from": "rutile TiO₂, stress-free", "1000 over the mean static permittivity": {"r²SCAN+rVV10": 9.6, "PBEsol": 10.3, "LDA": 8.8, "methods_agree_on_the_sign": "yes"}, "the permittivity between fields of ±1 MV/cm along the most polarisable axis": {"r²SCAN+rVV10": -216.2, "PBEsol": -316.2, "LDA": -188.9, "methods_agree_on_the_sign": "yes"}, "the gap, in eV": {"r²SCAN+rVV10": 0.37, "PBEsol": 0.39, "LDA": 0.35, "HSE06": 0.4, "dielectric-dependent hybrid": 0.66, "methods_agree_on_the_sign": "yes"}}, "r²SCAN+rVV10_structure": {"cell_A": [[4.605, 4.562, 0.0], [4.65, -4.607, 0.0], [-4.628, 0.023, -5.857]], "fractional_positions": {"Ti": "0.3629 0.8660 0.7407; 0.1222 0.6253 0.2593; 0.8927 0.3951 0.7544; 0.2668 0.2537 0.5000; 0.6383 0.1407 0.2456; 0.0077 0.9915 0.0013; 0.5064 0.4902 0.9987", "Be": "0.6647 0.6410 0.5000", "O": "0.3833 0.1869 0.7544; 0.3759 0.5721 0.7510; 0.0659 0.7627 0.5000; 0.4503 0.7439 0.5000; 0.1249 0.3211 0.2490; 0.1289 0.9325 0.2456; 0.2001 0.5076 0.9987; 0.8650 0.6791 0.7388; 0.5586 0.2561 0.5000; 0.9485 0.2471 0.5000; 0.6262 0.4403 0.2612; 0.3045 0.0055 0.9992; 0.7014 0.0089 0.0013; 0.8053 0.5064 0.0008", "F": "0.8846 0.0980 0.7696; 0.6150 0.8284 0.2304"}}, "notes_on_the_results": {"doubts": ["In r²SCAN+rVV10, PBEsol and the LDA the cell is polar, so its permittivity may be a frozen ferroelectric's, and far from that at room temperature."]}, "run_times": ["a search with the learned potential PET-MAD, 3 runs (24 atoms): 127 to 278 s each on 16 vCPUs (AMD EPYC, Intel Xeon).", "a search with the learned potential PET-MAD, 3 runs (24 atoms): 184 to 427 s each on 32 vCPUs (AMD EPYC).", "PBEsol relaxation in VASP, 17 runs (24 atoms): 74 to 581 s each on 16 vCPUs (AMD EPYC, Intel Xeon).", "PBEsol forces on displaced atoms in VASP, 13 runs (24 atoms): 788 to 1,256 s each on 16 vCPUs (AMD EPYC).", "r²SCAN+rVV10 relaxation in VASP, 4 runs (24 atoms): 309 to 1,246 s each on 16 vCPUs (AMD EPYC, Intel Xeon).", "PBEsol permittivity and Born charges by perturbation theory in VASP, 3 runs (24 atoms): 738 to 1,583 s each on 16 vCPUs (AMD EPYC, Intel Xeon).", "r²SCAN+rVV10 forces on displaced atoms in VASP, 10 runs (24 atoms): 579 to 1,132 s each on 16 vCPUs (AMD EPYC, Intel Xeon).", "r²SCAN+rVV10 relaxation under constant forces in VASP (24 atoms): 1,539 s on 16 vCPUs (AMD EPYC).", "r²SCAN+rVV10 levels on a fine mesh in VASP (24 atoms): 466 s on 16 vCPUs (AMD EPYC).", "PBEsol relaxation under constant forces in VASP (24 atoms): 368 s on 16 vCPUs (AMD EPYC).", "PBEsol levels on a fine mesh in VASP, 4 runs (24 atoms): 178 to 385 s each on 16 vCPUs (AMD EPYC, Intel Xeon).", "LDA relaxation in VASP, 3 runs (24 atoms): 134 to 474 s each on 16 vCPUs (AMD EPYC, Intel Xeon).", "LDA forces on displaced atoms in VASP, 9 runs (24 atoms): 78 to 639 s each on 16 vCPUs (AMD EPYC, Intel Xeon).", "LDA permittivity and Born charges by perturbation theory in VASP (24 atoms): 1,717 s on 16 vCPUs (Intel Xeon).", "LDA relaxation under constant forces in VASP (24 atoms): 296 s on 16 vCPUs (AMD EPYC).", "LDA levels on a fine mesh in VASP (24 atoms): 244 s on 16 vCPUs (AMD EPYC).", "HSE06 single point in VASP, 3 runs (24 atoms): 608 to 710 s each on 32 vCPUs (AMD EPYC).", "dielectric-dependent hybrid single point in VASP (24 atoms): 388 s on 32 vCPUs (AMD EPYC)."]}